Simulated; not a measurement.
{"series": "on AlN(10-10), with one NH₂ on each top Al and one H on each top N: first a precursor of Al binds at N–H and loses Me as CH₄; and in this step NH₃ replaces the grafted group's Me with NH₂, releasing CH₄, helped by one NH₃ from the gas, which passes the proton on", "what_changes": "the rest of the precursor", "about": "These values are gathered from the members' own records, and the series may have further members that aren't given here. A pair of members is compared in the methods that have both. The methods disagree on it if two put it in opposite orders, each by more than any stated margin, and it's otherwise too close to tell if one is within that margin. Signs are counted likewise. A percentage is null where the mean size is within the margin. Agreement between methods doesn't show that they're right.", "quantities": [{"quantity": "the adsorption energy, in eV", "methods_and_checks": ["Plane-wave PAW DFT on slabs in the DFT code, with no zero-point terms. A learned potential proposed the structures, r²SCAN+rVV10 converged them, and any other method is a single point on those. This sort of step missed our check against measurements. Against 4 measured apparent activation energies, of silanes with silica's OH and of water with Al–CH₃, with zero-point terms added, r²SCAN+rVV10 was off by 0.27 eV on average (31% of their mean size), and too low in 2. On the same structures the error was 0.26 eV (30%) in HSE06-D3(BJ), 0.28 eV (33%) in rev-vdW-DF2, 0.48 eV (56%) in RPBE. Of 5 differences over 0.3 eV between those cases, r²SCAN+rVV10 had the right sign in 3, and was off by 0.45 eV (55%) on average. One reference was measured in supercritical CO₂, and one is our slope through two measured rates. No barrier of a metal precursor, or on a nitride, was checked. As a rough test of energies, one molecule's ligand exchanges in r²SCAN+rVV10 released this share of a whole cycle's measured heat, which includes the film's condensation: 72% for Al₂O₃. RPBE has no dispersion term, so can put a state that dispersion binds, as it does a large adsorbed molecule, far too high. The methods' agreement is therefore also counted without it."], "members": [{"member": "AlMe₂(OiPr) monomer", "note": "Its own record lists a doubt. Its path starts with one bond already parted, for which no saddle was located.", "r²SCAN+rVV10": -0.91, "HSE06-D3(BJ)": -0.91, "rev-vdW-DF2": -0.8, "RPBE": 0.04, "ωB97M-V": -0.87}, {"member": "AlMe₃ monomer", "note": "Its own record lists a doubt.", "r²SCAN+rVV10": -0.8, "HSE06-D3(BJ)": -0.8, "rev-vdW-DF2": -0.71, "RPBE": 0.0, "ωB97M-V": -0.77}], "agreement": {"margin": 0.03, "all methods but RPBE": {"on_each_member's_sign": {"agree": 2, "disagree": 0}, "on_each_pair's_order": {"agree": 1, "disagree": 0}}, "all methods": {"on_each_member's_sign": {"agree": 0, "disagree": 1, "too_close_to_tell": 1}, "on_each_pair's_order": {"agree": 0, "disagree": 1}}, "HSE06-D3(BJ) against r²SCAN+rVV10": {"on_each_member's_sign": {"agree": 2, "disagree": 0}, "on_each_pair's_order": {"agree": 1, "disagree": 0}, "mean_difference": 0.0, "mean_absolute_difference_as_percent_of_the_mean_size": 0.0, "mean_absolute_difference_in_changes_between_members_as_percent_of_their_mean_size": 0.0}, "rev-vdW-DF2 against r²SCAN+rVV10": {"on_each_member's_sign": {"agree": 2, "disagree": 0}, "on_each_pair's_order": {"agree": 1, "disagree": 0}, "mean_difference": 0.1, "mean_absolute_difference_as_percent_of_the_mean_size": 11.7, "mean_absolute_difference_in_changes_between_members_as_percent_of_their_mean_size": 18.2}, "ωB97M-V against r²SCAN+rVV10": {"on_each_member's_sign": {"agree": 2, "disagree": 0}, "on_each_pair's_order": {"agree": 1, "disagree": 0}, "mean_difference": 0.035, "mean_absolute_difference_as_percent_of_the_mean_size": 4.1, "mean_absolute_difference_in_changes_between_members_as_percent_of_their_mean_size": 9.1}, "RPBE against r²SCAN+rVV10": {"on_each_member's_sign": {"agree": 0, "disagree": 1, "too_close_to_tell": 1}, "on_each_pair's_order": {"agree": 0, "disagree": 1}, "mean_difference": 0.875, "mean_absolute_difference_as_percent_of_the_mean_size": 102.3, "mean_absolute_difference_in_changes_between_members_as_percent_of_their_mean_size": 136.4}}}, {"quantity": "the reaction energy, in eV", "methods_and_checks": ["Plane-wave PAW DFT on slabs in the DFT code, with no zero-point terms. A learned potential proposed the structures, r²SCAN+rVV10 converged them, and any other method is a single point on those. This sort of step missed our check against measurements. Against 4 measured apparent activation energies, of silanes with silica's OH and of water with Al–CH₃, with zero-point terms added, r²SCAN+rVV10 was off by 0.27 eV on average (31% of their mean size), and too low in 2. On the same structures the error was 0.26 eV (30%) in HSE06-D3(BJ), 0.28 eV (33%) in rev-vdW-DF2, 0.48 eV (56%) in RPBE. Of 5 differences over 0.3 eV between those cases, r²SCAN+rVV10 had the right sign in 3, and was off by 0.45 eV (55%) on average. One reference was measured in supercritical CO₂, and one is our slope through two measured rates. No barrier of a metal precursor, or on a nitride, was checked. As a rough test of energies, one molecule's ligand exchanges in r²SCAN+rVV10 released this share of a whole cycle's measured heat, which includes the film's condensation: 72% for Al₂O₃. RPBE has no dispersion term, so can put a state that dispersion binds, as it does a large adsorbed molecule, far too high. The methods' agreement is therefore also counted without it."], "members": [{"member": "AlMe₂(OiPr) monomer", "note": "Its own record lists a doubt.", "r²SCAN+rVV10": -1.11, "HSE06-D3(BJ)": -1.05, "rev-vdW-DF2": -1.07, "RPBE": -1.07, "ωB97M-V": -1.06}, {"member": "AlMe₃ monomer", "note": "Its own record lists a doubt.", "r²SCAN+rVV10": -1.16, "HSE06-D3(BJ)": -1.1, "rev-vdW-DF2": -1.11, "RPBE": -1.06, "ωB97M-V": -1.1}], "agreement": {"margin": 0.03, "all methods but RPBE": {"on_each_member's_sign": {"agree": 2, "disagree": 0}, "on_each_pair's_order": {"agree": 1, "disagree": 0}}, "all methods": {"on_each_member's_sign": {"agree": 2, "disagree": 0}, "on_each_pair's_order": {"agree": 0, "disagree": 0, "too_close_to_tell": 1}}, "HSE06-D3(BJ) against r²SCAN+rVV10": {"on_each_member's_sign": {"agree": 2, "disagree": 0}, "on_each_pair's_order": {"agree": 1, "disagree": 0}, "mean_difference": 0.06, "mean_absolute_difference_as_percent_of_the_mean_size": 5.3, "mean_absolute_difference_in_changes_between_members_as_percent_of_their_mean_size": 0.0}, "rev-vdW-DF2 against r²SCAN+rVV10": {"on_each_member's_sign": {"agree": 2, "disagree": 0}, "on_each_pair's_order": {"agree": 1, "disagree": 0}, "mean_difference": 0.045, "mean_absolute_difference_as_percent_of_the_mean_size": 4.0, "mean_absolute_difference_in_changes_between_members_as_percent_of_their_mean_size": 20.0}, "ωB97M-V against r²SCAN+rVV10": {"on_each_member's_sign": {"agree": 2, "disagree": 0}, "on_each_pair's_order": {"agree": 1, "disagree": 0}, "mean_difference": 0.055, "mean_absolute_difference_as_percent_of_the_mean_size": 4.8, "mean_absolute_difference_in_changes_between_members_as_percent_of_their_mean_size": 20.0}, "RPBE against r²SCAN+rVV10": {"on_each_member's_sign": {"agree": 2, "disagree": 0}, "on_each_pair's_order": {"agree": 0, "disagree": 0, "too_close_to_tell": 1}, "mean_difference": 0.07, "mean_absolute_difference_as_percent_of_the_mean_size": 6.2, "mean_absolute_difference_in_changes_between_members_as_percent_of_their_mean_size": 120.0}}}]}